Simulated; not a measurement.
{"formula": "RbTbCdBr6", "space_group": "P-31c", "property": "effective masses", "method": {"name": "r²SCAN+rVV10 without spin–orbit coupling or phonons, as the bare bands' conductivity masses, averaged over each edge's carriers at 300 K", "program": "Our DFT code and BoltzTraP2 26.3.1"}, "notes": ["A carrier's mass is the harmonic mean over directions.", "The distance to the next band is the least at one k-point, among the states within 0.1 eV of the edge.", "Real 4f levels, which are left out, can lie within the gap, and then take the place of a band edge.", "Spin–orbit coupling splits a degenerate valence top, and can make the holes' density-of-states mass lighter.", "The remaining notes are on the crystal's structure and ground state.", "Tb is calculated as trivalent, with its 4f electrons held in the core, so their moment and levels are left out. Its PAW file is pslibrary's, regenerated with an added f projector that was set by agreement with VASP.", "The gap in r²SCAN+rVV10 is usually too narrow, but the 4f levels that are left out, above all Pr's and Tb's, can really lie inside a wide gap, and make the real one narrower still."], "caution": "Some of these results are doubtful; see the notes after them.", "values": {"electron_mass_mₑ": 0.93, "electron_masses_by_direction_mₑ": {"in the ab plane": 0.65, "along c": 6.1}, "electron_density_of_states_mass_mₑ": 1.1, "effective_density_of_conduction_states_at_300_K_per_cm3": 2.8e+19, "conduction_bottom_at": "Γ", "distance_to_the_next_conduction_band_eV": 0.0, "hole_mass_mₑ": 6.7, "hole_masses_by_direction_mₑ": {"in the ab plane": 5.0, "along c": 24}, "hole_density_of_states_mass_mₑ": 9.0, "effective_density_of_valence_states_at_300_K_per_cm3": 6.8e+20, "valence_top_at": "Γ", "distance_to_the_next_valence_band_eV": 0.0}, "structure": {"cell": {"a": 7.228, "c": 14.444}, "sites": [["Rb", "2b", 0, 0, 0], ["Tb", "2c", "1/3", "2/3", 0.25], ["Cd", "2d", "2/3", "1/3", 0.25], ["Br", "12i", 0.0029, 0.3778, 0.6372]], "relaxed_in": "r²SCAN+rVV10", "starting_structure": "a calculated one from the Alexandria database"}, "ground_state": {"method": "r²SCAN+rVV10", "program": "our DFT code", "energy_above_hull_meV_per_atom": 36, "magnetic_order_without_4f_moments": "none"}, "notes_on_the_results": {"notes": ["Two bands meet at the valence top, to within 5 meV."], "on_the_method": {"known_error": "We have no test on bands as narrow as its holes', whose masses depend strongly on the functional, and whose real carriers often hop as small polarons."}}, "run_times": {"this_property": ["Our DFT code, r²SCAN+rVV10 single point with band energies, 5 runs (18 atoms, 32 k-points): from 15 s (bands at 17 k-points) to 61 s (bands at 320 k-points) on 16 vCPUs (Intel Xeon), summing to 3.0 min.", "BoltzTraP2, band interpolation and Boltzmann transport (18 atoms, 16 bands, 120 irreducible k-points): 5 s on 4 vCPUs (Intel Xeon).", "Together these used 49 vCPU-minutes."]}}